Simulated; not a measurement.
{"formula": "K4IrO4", "space_group": "C2/m", "property": "band gap and magnetic moments under pressure", "method": {"name": "r²SCAN, from cells of slightly less and more volume with the shape and atoms relaxed, at 0 K", "program": "dft", "known_error": "In our tests of r²SCAN on nine mostly stiff crystals without moments, the gap's dE/d ln V was on average 1.0 eV from the measured one and its dE/dP 7 meV per GPa, though a soft crystal's error per GPa can be many times that, and those tests say nothing of a magnet's slopes."}, "notes": ["The slopes leave out spin–orbit coupling, which can change them.", "The remaining notes are on the crystal's structure and ground state.", "With spin–orbit coupling a gap in r²SCAN is usually too narrow, so it needn't be nearer the real one than the gap without.", "The magnetic orders were compared without spin–orbit coupling, which is strong on Ir, and can change which is lowest.", "r²SCAN can choose the wrong magnetic order, or give one to a crystal that really has none."], "caution": "Some of these results are doubtful; see the notes after them.", "values": {"gap_slope_with_pressure_meV_per_GPa": -18.6, "gap_slope_with_log_volume_eV": 0.58, "least_direct_gap_slope_with_log_volume_eV": 0.64, "log_moment_slope_with_log_volume": 0.06, "hydrostatic_bulk_modulus_GPa": 31.2}, "structure": {"cell": {"a": 9.13, "b": 6.313, "c": 6.134, "beta": 105.58}, "sites": [["K", "4i", 0.192, 0, 0.586], ["K", "4i", 0.3783, 0, 0.1382], ["Ir", "2a", 0, 0, 0], ["O", "8j", 0.1102, 0.2137, 0.1993]], "relaxed_in": "r²SCAN", "starting_structure": "a calculated one from the Materials Project"}, "ground_state": {"method": "r²SCAN", "program": "dft", "energy_above_hull_meV_per_atom": 0, "band_gap_eV": 1.07, "band_gap_with_spin_orbit_eV": 0.95, "magnetic_order": "antiferromagnetic"}, "notes_on_the_results": {"notes": ["With 2% less and more volume (steps of 0.02 in ln V), and the shape and atoms relaxed, in the same magnetic order, the pressure changes by +0.66 and −0.58 GPa, which is a bulk modulus of 31.2 GPa. Each 1% of volume changes a by 0.40%, b by 0.21% and c by 0.53%, and the angles too.", "The r²SCAN gap changes by −12 meV when squeezed and by +11 meV when stretched, so dE/d ln V is 0.58 eV and dE/dP is −18.6 meV per GPa.", "The least direct gap changes by −13 meV when squeezed and by +12 meV when stretched, so its dE/d ln V is 0.64 eV and its dE/dP is −20.4 meV per GPa.", "The integral of the spin density's size, which is 0.35 μB per atom, changes by −0.12% when squeezed and by +0.12% when stretched, so d ln m/d ln V is 0.06.", "A slope of under 1 eV in the volume is within the method's error, so even its sign is unsure.", "The remaining notes are on the crystal's structure and ground state.", "Without a U, the gap in r²SCAN of a compound with moments on an open d shell can be several times too narrow."]}, "run_times": {"this_property": ["r²SCAN relaxation in a fixed cell, 11 runs (18 atoms, 120 k-points, spin-polarised): from 23 s (3 steps) to 39 s (4 steps) on 16 vCPUs (AMD EPYC), summing to 5.9 min.", "r²SCAN single point with band energies, 3 runs (18 atoms, 120 k-points, bands at 69 k-points, spin-polarised): 25 to 27 s each on 16 vCPUs (AMD EPYC), summing to 78 s.", "Together these used 1.9 vCPU-hours."]}}